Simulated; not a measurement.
{"formula": "Pu", "space_group": "Fm-3m", "property": "orbital make-up of the electronic states", "method": {"name": "r²SCAN, with Löwdin's projections of the states", "program": "our DFT code", "known_error": "In our tests on 61 crystals, our DFT code and VASP agreed within 0.05 eV on a centre and 1 point on a share nine times in ten, but another choice of orbitals often changes a share by 10 to 60% of itself, and typically moves a centre by 0.1 eV, or by 0.3 for an early metal's d and 0.7 for a metal's p."}, "notes": ["Our DFT code projects the states on free atoms' orbitals, made orthogonal by Löwdin's method, and our own script averages over energy, so counts and shares are approximate.", "A shell's centre is the mean energy of the middle 80% of its filled states, over all its element's atoms, and its marks are the means around their 10% and 90% points. Its count includes its share of the bonds, so a formally empty shell has one too.", "Energies are from the Fermi level, and states are counted down to −12 eV, or −17 for Pu 6d. A shell may have gaps between its marks, so its centre is a mean and needn't be a level. Weight in a distant band can pull a mark far out, and the centre too.", "In reality the 5f states of Pu are much changed by spin–orbit coupling and by correlation, which are left out, so their figures are only a rough guide.", "Densities of states are of both spins, and are converged to about 5%, except beside narrow peaks and in dips. Those at the Fermi level are averaged over about 0.1 eV, so beside a steep edge they take in its tail.", "The rest of the states lies in shells that aren't named, such as most elements' outer s, or in no orbital, as between the atoms. Most metals' empty p shells aren't projected on, so their neighbours' counts and shares take in part of that weight.", "The d shell of Pu is wide enough to take in part of the neighbours' states, so its weight in the filled states and at the Fermi level can be too high.", "The remaining notes are on the crystal's structure and ground state.", "A real form can lie above another if it is made at high pressure or temperature. DFT can also misrank two forms, as r²SCAN puts rutile above anatase, and hcp Co above bcc.", "A partly filled 5f shell has several states in r²SCAN, and a calculation can end in one that is up to 0.1 eV per atom above the lowest, with another gap and another ranking of the magnetic orders. In our tests, r²SCAN's volumes for metals with moments on plutonium ran from 6% too small to 10% too large.", "The ground state's moments on plutonium are the spins alone, without the orbital moments that spin–orbit coupling brings. The real moments on plutonium, and their order, may be quite different, and in many such metals they vanish.", "DFT can miss strong correlation in the 5f bands of plutonium, so the real states at the Fermi level may be quite different.", "r²SCAN can give a metal moments that are too large, or that the real one lacks, and can choose the wrong order."], "caution": "The crystal's structure or ground state is in some doubt; see the notes after the results.", "structure": {"cell": {"a": 4.566}, "sites": [["Pu", "4a", 0, 0, 0]], "relaxed_in": "r²SCAN", "starting_structure": "a measured one from the Crystallography Open Database"}, "values": {"filled_shells": {"Pu 6d": {"electrons_per_atom": 2.1, "centre_eV": -1.6, "lower_mark_eV": -2.6, "upper_mark_eV": -0.5}, "Pu 5f": {"electrons_per_atom": 5.4, "centre_eV": -1.0, "lower_mark_eV": -1.7, "upper_mark_eV": -0.3}}, "states_at_the_fermi_level_per_eV_per_atom": 2.32, "mean_states_per_eV_per_atom_in_ranges_from_the_fermi_level": {"−1.5 to 0 eV": 3.73, "−0.3 to 0 eV": 2.28, "0 to 0.3 eV": 2.37, "0 to 1.5 eV": 1.8}, "shares_at_the_fermi_level_percent": {"Pu 5f": 77, "Pu 6d": 17, "the rest": 5}, "states_at_the_fermi_level_per_eV_per_atom_of_its_element": {"Pu 6d": 0.4, "Pu 5f": 1.79}}, "ground_state": {"method": "r²SCAN", "program": "our DFT code", "energy_above_hull_meV_per_atom": 25, "magnetic_order": "antiferromagnetic"}, "notes_on_the_results": {"notes": ["Within 1.5 eV of the Fermi level the density of states, per eV and atom and averaged over about 0.1 eV, is highest (5.91) at −0.95 eV. It stays above half of that from −1.63 to −0.58 eV, which reaches beyond those 1.5 eV. Within 1.5 eV of the Fermi level it is lowest (1.06) at the upper end of that range.", "The remaining notes are on the crystal's structure and ground state.", "The crystal lies 25 meV per atom above another structure of this formula, one from the Materials Project in space group C2/m.", "In its magnetic order, a distortion strains the crystal by up to 2.1%, which is averaged out in the structure that is given.", "Spin–orbit coupling takes the ground state's density of states at the Fermi level from 2.32 to 2.80 per eV per atom. So large a change may come from a sharp peak, and is then unreliable."]}, "run_times": {"this_property": ["Our DFT code, r²SCAN single point with density of states (2 atoms, 968 k-points, 6,000-point k-mesh for the density of states, spin-polarised): 13 s on 4 vCPUs (AMD EPYC)."]}}